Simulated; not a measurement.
{"formula": "LiMo2O4", "space_group": "C2/c", "property": "magnetic ordering temperature, exchange couplings and magnons", "method": {"name": "r²SCAN linear response, with a classical Monte Carlo", "program": "Our DFT code and UppASD 6.0.2"}, "notes": ["These values belong to the calculated collinear order, which may well not be the real one, and another order would have others.", "The spins are turned slightly, with all the electrons free to relax, and the energy is mapped on E = −Σ J e·e over pairs of unit vectors, so a positive J favours parallel spins.", "The response leaves out the U with which the crystal was relaxed.", "The model leaves out anisotropy, which can hold a collinear order against a small gain.", "The Curie–Weiss temperature is much rougher than an ordering temperature, and can have the wrong sign where couplings compete.", "A coupling's neighbours are the number of such pairs that an atom of its first site has, on average.", "An element's sites are numbered as they come in the structure.", "The remaining notes are on the crystal's structure and ground state.", "In r²SCAN+U, our DFT code puts Mo₂O₃, of which our lists have no measured sample, 0.2 eV per Mo below a mixture of Mo and MoO₂, with the metal at its fitted energy. VASP, whose U acts on other orbitals, puts it 0.1 eV above. So the energy of a reaction in which trivalent Mo changes its valence is unsure by a few tenths of an eV per Mo, which can bear on the energy above the hull.", "The gap in r²SCAN+U may be too narrow, but a U on Mo or W can also open a gap in a crystal that is really a metal.", "r²SCAN+U can choose the wrong magnetic order, or give one to a crystal that really has none."], "caution": "Some of these results are doubtful; see the notes after them.", "structure": {"cell": {"a": 8.701, "b": 8.674, "c": 6.09, "beta": 133.53}, "sites": [["Li", "4e", 0, 0.381, 0.25], ["Mo", "4a", 0, 0, 0], ["Mo", "4c", 0.25, 0.25, 0], ["O", "8f", -0.0062, 0.2458, 0.5221], ["O", "8f", 0.2354, 0.0169, 0.9814]], "relaxed_in": "r²SCAN+U (U = 2.7 eV on Mo)", "starting_structure": "a calculated one from the Materials Project"}, "values": {"neel_temperature_K": null, "mean_field_temperature_K": null, "curie_weiss_temperature_K": -715, "model_keeps_the_order": false, "magnon_bandwidth_meV": null, "mean_spins_with_what_they_induce_μB": {"Mo2": 1.9, "Mo1": 2.39}, "chief_couplings": [{"pair": "Mo1–Mo1", "distance_Å": 3.05, "neighbours": 2, "spins": "opposed", "J_meV": -64.4}, {"pair": "Mo1–Mo1", "distance_Å": 6.09, "neighbours": 2, "spins": "parallel", "J_meV": 8.7}, {"pair": "Mo1–Mo1", "distance_Å": 6.14, "neighbours": 2, "spins": "opposed", "J_meV": -4.1}, {"pair": "Mo1–Mo1", "distance_Å": 6.14, "neighbours": 2, "spins": "opposed", "J_meV": -0.2}, {"pair": "Mo2–Mo1", "distance_Å": 3.07, "neighbours": 1, "spins": "opposed", "J_meV": -11.8}, {"pair": "Mo2–Mo1", "distance_Å": 3.07, "neighbours": 1, "spins": "parallel", "J_meV": -1.5}, {"pair": "Mo2–Mo1", "distance_Å": 3.1, "neighbours": 1, "spins": "opposed", "J_meV": -97.7}, {"pair": "Mo2–Mo1", "distance_Å": 3.1, "neighbours": 1, "spins": "parallel", "J_meV": -3.4}, {"pair": "Mo2–Mo1", "distance_Å": 5.28, "neighbours": 2, "spins": "half opposed", "J_meV": 1.4}, {"pair": "Mo2–Mo2", "distance_Å": 3.15, "neighbours": 2, "spins": "parallel", "J_meV": -1.4}]}, "ground_state": {"method": "r²SCAN+U", "program": "our DFT code", "energy_above_hull_meV_per_atom": 33, "magnetic_order": "antiferromagnetic"}, "notes_on_the_results": {"notes": ["In this calculation it is an insulator, with a gap of 0.37 eV. That is judged on a k-mesh, between whose points so narrow a gap may close. The moment on O1 (0.17 μB) counts as induced, and not as a spin. Induced moments are by Hirshfeld's partitioning.", "All of one atom's couplings add up to: Mo2 +94.8, Mo1 +259 meV. In such a sum each counts as positive where it favours this order. The model fades them out between 7 and 14 Å, and each sum is of the faded ones, though the chief couplings are given whole. Pairs that the crystal's symmetry relates have different couplings in this order, which no Heisenberg model on a rigid lattice would give. One cause may be that the order strains the cell, so that the pairs' lengths differ from those listed by up to 0.08 Å. The couplings are therefore averaged for all but the magnons, and then add up to: Mo2 −6.51, Mo1 +157 meV. In the model, parallel spins lie 125 meV per spin above this order, with the structure held.", "Cooled in UppASD, the model ends in a spiral or canted state, 38 meV per spin below this order. That gain is 50.5% of the cooled state's energy. In that state the Mo2–Mo1 pairs at 3.07 Å that are opposed in this order have a mean cosine of +0.91, and the Mo2–Mo1 pairs at 3.10 Å that are parallel in this order have a mean cosine of −0.98.", "In a classical Monte Carlo (UppASD) the cooled state orders at 261 K, against 683 K in mean field. Since that state isn't the collinear order that was calculated, neither of its temperatures is given as a value. Couplings from small turns may not hold so far from the calculated order, so they suggest only that turning some spins would lower it.", "The response is on a k-mesh of 108 points, with a smearing of 0.05 eV.", "With the same couplings, quantum spins that all had one S would have mean-field and Curie–Weiss temperatures (S + 1)/S times as large as these classical ones. But the model's moments differ in size, and if the real spins do too, no such factor holds.", "The remaining notes are on the crystal's structure and ground state.", "The crystal's structure is within 0.1 Å of space group Imma.", "Another structure of this formula, one built by analogy with a form of LiCr₂O₄, in space group Pnma, lies 19 meV per atom below the crystal.", "In its magnetic order, a distortion shifts atoms by up to 0.05 Å, which is averaged out in the structure that is given.", "A U works against bonds between atoms of Mo or W, and favours moments in their place. In this crystal, atoms of Mo or W have moments, and their polyhedra share edges or faces. Not all such neighbours really bond. But if these do, their moments, their couplings and the gap may be false, and a form with shorter bonds may be more stable. An oxide may also seem much more stable than it is: of 36 with such moments, the U lowered the energy above the hull in 28, and by over 100 meV per atom in 11."]}, "run_times": {"this_property": ["Our DFT code, r²SCAN single point (28 atoms, 54 k-points, spin-polarised, light settings): 45 s on 16 vCPUs (Intel Xeon).", "Our DFT code, r²SCAN single point with exchange couplings (28 atoms, 108 k-points, spin-polarised): 13 min on 16 vCPUs (Intel Xeon).", "UppASD, classical Heisenberg Monte Carlo temperature scan with the model's ground state and spin waves (8 spins and 1,140 couplings per cell, supercells of some thousands of spins): 14 min on 2 vCPUs (AMD EPYC).", "Together these used 4.1 vCPU-hours."]}}